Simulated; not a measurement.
{"material": "amorphous Sm₀.₉Nb₀.₁O₁.₆ on GaN", "family": "amorphous insulators on GaN and silicon carbide", "design": {"channel": "GaN", "host": "Sm", "guest": "Nb", "share": 0.1, "nitrogen": 0}, "what": "one cell of amorphous Sm₀.₉Nb₀.₁O₁.₆", "formula": "Nb4Sm34O61", "method": "Quenched from the melt with the learned potential PET-MAD, which also gave the vibrations, and relaxed with its cell in r²SCAN (our DFT code). The gap with vibrations is from one snapshot, so its difference from the gap at rest is noisy. A gap is at Γ. It passes over one filled level for every 20 anions, and up to as many empty ones that are spread over fewer than ten atoms. The optical permittivity is from r²SCAN in VASP.", "check_against_measurements": {"summary": "Barriers for holes were compared with 18 photoemission values from three groups, mostly of simple oxides on GaN. A change of insulator within one group's values was 0.63 eV off, against 1.03 eV for predicting no change, but among the metal oxides alone it was hardly better than predicting no change. Barriers for electrons failed the same check (1.6 eV off, no better than no change), and oxynitrides, the interface's own dipole and the other properties are unchecked.", "properties": {"barrier for holes": {"bar": "missed, with an error in a change of 0.63 eV, where 0.5 was allowed and predicting no change gives 1.03", "least_change_taken_as_resolved": "0.65 eV"}}, "failed": {"barrier for electrons": "an error in a change of 1.63 eV, against a bar of 0.50 and 1.60 for predicting no change"}}, "known_limit": "Against 12 measured cases on GaN and SiC, ten of this method's conduction edges were within about 0.8 eV, as often high as low. MgO's was about 3 eV too low, and that of an oxide of Al and Ti 1.5 eV too high. So a change in the barrier for electrons between insulators was no better than predicting none. Where our DFT code holds a lanthanide's 4f shell in the core, it uses pslibrary's PAW files with an added f projector. That projector was set by agreement with VASP, so a repeat in VASP isn't wholly independent.", "caveats": ["The learned potential treated Sm as Y. DFT has Sm with its 4f shell in the core, so the edges leave out any 4f levels.", "By our own rule, a cell is partly crystallised if its cations' strongest Bragg peak is over half a perfect crystal's. Glassy ones have 0.15 to 0.4 of it, and some lie between.", "The hybrid's gaps of these glasses can miss those of real films by about 2 eV either way. Silica's is 9.9 eV against a measured 8.9 (Afanas'ev and Stesmans, 2000), and MgO's barriers on GaN are 2.3 eV for holes and 0.1 for electrons, against a measured 1.2 and 2.8 (Supardan and colleagues, 2019)."], "quench_ps": 14.4, "partly_crystallised": false, "density_g_cm3": 6.818, "optical_permittivity_zz": 4.087, "gap_ev": {"r2scan": 3.997, "hse06": 5.014, "dielectric_dependent_pbe0": 5.715, "dielectric_dependent_pbe0_with_vibrations": 5.572}, "cations": {"Nb": {"anions_around": 5.5, "median_bond_angstrom": 1.962}, "Sm": {"anions_around": 6.382, "median_bond_angstrom": 2.362}}, "largest_force_left_ev_angstrom": 0.018, "structure_from_learned_potential": {"lattice_angstrom": [[11.387, 0.0, 0.0], [0.0, 11.387, 0.0], [0.0, 0.0, 11.387]], "sites_fractional": [["O", 0.0108, 0.0475, 0.1797], ["Sm", 0.377, 0.0005, 0.2878], ["Sm", 0.2641, 0.7775, 0.7632], ["O", 0.6332, 0.8093, 0.9141], ["O", 0.0778, 0.6892, 0.752], ["O", 0.4836, 0.6311, 0.4295], ["O", 0.6893, 0.5313, 0.3796], ["Sm", 0.3476, 0.483, 0.4639], ["O", 0.2752, 0.4813, 0.6408], ["O", 0.0488, 0.9738, 0.6467], ["Sm", 0.6548, 0.3187, 0.6637], ["O", 0.5619, 0.0267, 0.8276], ["O", 0.7556, 0.2452, 0.5071], ["O", 0.6171, 0.7176, 0.1504], ["O", 0.4555, 0.4083, 0.329], ["Sm", 0.1002, 0.4388, 0.2639], ["O", 0.2925, 0.8479, 0.3553], ["O", 0.9945, 0.5014, 0.6144], ["Sm", 0.1759, 0.2251, 0.5245], ["O", 0.3752, 0.6281, 0.1609], ["O", 0.7415, 0.2997, 0.0004], ["Sm", 0.8252, 0.6036, 0.2597], ["O", 0.5254, 0.1969, 0.593], ["O", 0.7502, 0.4935, 0.6063], ["Sm", 0.6201, 0.1078, 0.4499], ["O", 0.2671, 0.2017, 0.6876], ["O", 0.9376, 0.9825, 0.4301], ["O", 0.9358, 0.3343, 0.2894], ["Sm", 0.4213, 0.5081, 0.7707], ["Sm", 0.8878, 0.393, 0.4817], ["Sm", 0.7559, 0.6918, 0.0058], ["Sm", 0.1292, 0.4947, 0.7595], ["O", 0.8703, 0.9782, 0.7925], ["O", 0.9912, 0.2217, 0.5048], ["O", 0.2538, 0.6153, 0.8847], ["O", 0.5208, 0.3611, 0.1003], ["O", 0.9725, 0.4962, 0.8803], ["Sm", 0.1291, 0.9256, 0.4666], ["O", 0.5038, 0.156, 0.2882], ["O", 0.237, 0.0809, 0.419], ["O", 0.3014, 0.0886, 0.1318], ["Sm", 0.4254, 0.0963, 0.7111], ["Nb", 0.6306, 0.4276, 0.9699], ["O", 0.0714, 0.1858, 0.9471], ["Sm", 0.9472, 0.8653, 0.21], ["Sm", 0.5534, 0.8374, 0.7451], ["Sm", 0.0589, 0.6891, 0.9765], ["O", 0.7257, 0.5349, 0.8761], ["Sm", 0.8786, 0.1094, 0.626], ["Sm", 0.2963, 0.4952, 0.0386], ["O", 0.7883, 0.7894, 0.3142], ["Sm", 0.2116, 0.7164, 0.2408], ["O", 0.1064, 0.8792, 0.8711], ["O", 0.7416, 0.0939, 0.2853], ["Sm", 0.6479, 0.2154, 0.1644], ["Sm", 0.9236, 0.1441, 0.3208], ["O", 0.4149, 0.9255, 0.6402], ["O", 0.2184, 0.7801, 0.5698], ["O", 0.6556, 0.7302, 0.5852], ["O", 0.7063, 0.5139, 0.1142], ["Sm", 0.4661, 0.7383, 0.0251], ["Sm", 0.0723, 0.6498, 0.5076], ["O", 0.7249, 0.0005, 0.577], ["Sm", 0.729, 0.9836, 0.9292], ["O", 0.5209, 0.4681, 0.5983], ["Nb", 0.9854, 0.8616, 0.7556], ["O", 0.4359, 0.6896, 0.7022], ["Sm", 0.541, 0.5419, 0.2283], ["Sm", 0.8694, 0.5959, 0.7386], ["Sm", 0.4098, 0.8003, 0.4952], ["Nb", 0.6209, 0.5794, 0.5235], ["Sm", 0.3538, 0.2745, 0.2455], ["Sm", 0.8025, 0.8535, 0.4916], ["O", 0.4561, 0.8972, 0.1387], ["O", 0.0705, 0.3008, 0.7524], ["O", 0.0558, 0.7814, 0.3571], ["O", 0.555, 0.3628, 0.8304], ["Sm", 0.9183, 0.3106, 0.8928], ["O", 0.5371, 0.9272, 0.3893], ["O", 0.8142, 0.2438, 0.7525], ["Sm", 0.1401, 0.0235, 0.0438], ["O", 0.3916, 0.857, 0.8917], ["O", 0.4914, 0.5497, 0.9584], ["O", 0.6155, 0.0644, 0.065], ["O", 0.1366, 0.5758, 0.1186], ["Nb", 0.1976, 0.2328, 0.8405], ["O", 0.9182, 0.7633, 0.6167], ["O", 0.2033, 0.5785, 0.3792], ["O", 0.2937, 0.0996, 0.8862], ["O", 0.2284, 0.3404, 0.3879], ["Sm", 0.6448, 0.9007, 0.2126], ["O", 0.8876, 0.749, 0.8656], ["O", 0.7949, 0.8935, 0.0823], ["Sm", 0.4384, 0.0223, 0.9931], ["O", 0.9163, 0.6847, 0.1138], ["O", 0.224, 0.3555, 0.1403], ["O", 0.9582, 0.5482, 0.379], ["O", 0.1202, 0.8331, 0.1068], ["O", 0.2705, 0.3762, 0.8744]]}, "structure_after_r2scan": {"lattice_angstrom": [[11.663, -0.222, 0.011], [-0.222, 11.646, -0.332], [0.011, -0.332, 11.597]], "sites_fractional": [["O", 0.0064, 0.05, 0.1595], ["Sm", 0.3822, 0.0053, 0.2917], ["Sm", 0.2601, 0.7763, 0.7632], ["O", 0.631, 0.8082, 0.9152], ["O", 0.0838, 0.6755, 0.7486], ["O", 0.4922, 0.6327, 0.4268], ["O", 0.6858, 0.5296, 0.3745], ["Sm", 0.3468, 0.4926, 0.4634], ["O", 0.2774, 0.4292, 0.6333], ["O", 0.0111, 0.9557, 0.6283], ["Sm", 0.6614, 0.3378, 0.6721], ["O", 0.5674, 0.025, 0.8356], ["O", 0.7604, 0.2491, 0.5224], ["O", 0.611, 0.7179, 0.1459], ["O", 0.4375, 0.4095, 0.3199], ["Sm", 0.0959, 0.444, 0.2639], ["O", 0.2909, 0.8582, 0.3633], ["O", 0.0012, 0.4916, 0.6089], ["Sm", 0.1751, 0.2534, 0.5427], ["O", 0.372, 0.6272, 0.1612], ["O", 0.7347, 0.2986, 0.0008], ["Sm", 0.8281, 0.6022, 0.2581], ["O", 0.5313, 0.2052, 0.6025], ["O", 0.7528, 0.5046, 0.5945], ["Sm", 0.6247, 0.1086, 0.4585], ["O", 0.2448, 0.1503, 0.6873], ["O", 0.9522, 0.9815, 0.3968], ["O", 0.9228, 0.3403, 0.2775], ["Sm", 0.4207, 0.5027, 0.7718], ["Sm", 0.8858, 0.3962, 0.4739], ["Sm", 0.7491, 0.687, 0.004], ["Sm", 0.1325, 0.4817, 0.756], ["O", 0.8763, 0.9809, 0.8059], ["O", 0.9923, 0.2265, 0.4949], ["O", 0.2636, 0.604, 0.8805], ["O", 0.524, 0.3644, 0.0945], ["O", 0.9803, 0.4938, 0.8833], ["Sm", 0.1365, 0.9431, 0.4683], ["O", 0.5055, 0.1664, 0.2984], ["O", 0.241, 0.1082, 0.4097], ["O", 0.301, 0.0825, 0.136], ["Sm", 0.4337, 0.107, 0.724], ["Nb", 0.6263, 0.4162, 0.97], ["O", 0.0679, 0.178, 0.935], ["Sm", 0.9507, 0.8682, 0.2106], ["Sm", 0.5536, 0.8372, 0.7444], ["Sm", 0.0592, 0.6804, 0.9753], ["O", 0.7261, 0.5138, 0.8679], ["Sm", 0.886, 0.1298, 0.632], ["Sm", 0.2955, 0.4812, 0.0395], ["O", 0.7896, 0.7875, 0.3165], ["Sm", 0.2115, 0.7201, 0.2416], ["O", 0.1045, 0.8882, 0.8577], ["O", 0.743, 0.1021, 0.2916], ["Sm", 0.6477, 0.2259, 0.1803], ["Sm", 0.9299, 0.1481, 0.3096], ["O", 0.4283, 0.9336, 0.6421], ["O", 0.2191, 0.7957, 0.5736], ["O", 0.6568, 0.734, 0.583], ["O", 0.7052, 0.5157, 0.1076], ["Sm", 0.4597, 0.7344, 0.021], ["Sm", 0.0725, 0.6594, 0.5154], ["O", 0.7433, 0.0067, 0.5703], ["Sm", 0.7317, 0.9836, 0.9407], ["O", 0.5267, 0.4805, 0.5981], ["Nb", 0.9737, 0.8627, 0.7605], ["O", 0.4248, 0.6856, 0.6954], ["Sm", 0.5379, 0.5431, 0.2243], ["Sm", 0.8749, 0.5868, 0.7384], ["Sm", 0.4135, 0.8043, 0.4933], ["Nb", 0.6242, 0.5847, 0.5191], ["Sm", 0.3258, 0.2589, 0.2612], ["Sm", 0.832, 0.859, 0.4949], ["O", 0.4573, 0.8973, 0.1401], ["O", 0.0705, 0.2838, 0.7395], ["O", 0.0574, 0.7842, 0.3642], ["O", 0.5439, 0.349, 0.8343], ["Sm", 0.9162, 0.3131, 0.9085], ["O", 0.5353, 0.9302, 0.3911], ["O", 0.8146, 0.2585, 0.7609], ["Sm", 0.143, 0.0208, 0.0338], ["O", 0.3905, 0.8594, 0.8934], ["O", 0.4981, 0.5444, 0.958], ["O", 0.6199, 0.0659, 0.0788], ["O", 0.1364, 0.5696, 0.1154], ["Nb", 0.191, 0.2171, 0.8335], ["O", 0.9121, 0.7498, 0.6297], ["O", 0.207, 0.5909, 0.3835], ["O", 0.2982, 0.1141, 0.8978], ["O", 0.21, 0.3549, 0.389], ["Sm", 0.6462, 0.9002, 0.2183], ["O", 0.8921, 0.7497, 0.8646], ["O", 0.794, 0.887, 0.0868], ["Sm", 0.4415, 0.0239, 0.9993], ["O", 0.9156, 0.683, 0.1082], ["O", 0.2167, 0.3462, 0.1418], ["O", 0.9596, 0.5547, 0.3795], ["O", 0.1236, 0.8316, 0.104], ["O", 0.2638, 0.3625, 0.8667]]}, "run_times": ["r²SCAN and HSE06 on the channel's crystal in our DFT code (4 atoms): 11 s on 16 vCPUs (Intel Xeon).", "melt, quench and vibrations of the glass with PET-MAD, 6 runs (99 atoms): 1,096 to 3,102 s each on 4 vCPUs (AMD EPYC, Intel Xeon).", "r²SCAN relaxation of the glass in our DFT code, 6 runs (99 atoms): 190 to 900 s each on 16 vCPUs (AMD EPYC, Intel Xeon).", "levels of the glass in our DFT code, once with HSE06 and twice with dielectric-dependent PBE0, 6 runs (99 atoms): 248 to 520 s each on 16 vCPUs (AMD EPYC, Intel Xeon).", "melt and quench of the insulator on the channel with PET-MAD, 10 runs (281 atoms): 1,235 to 3,147 s each on 16 vCPUs (AMD EPYC).", "r²SCAN relaxation of the stack in our DFT code, 10 runs (371 atoms): 451 to 1,126 s each on 16 vCPUs (AMD EPYC, Intel Xeon)."]}